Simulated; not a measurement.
{"formula": "Cs2Cu2P6O18·8H2O", "space_group": "P-1", "property": "electric field gradients and quadrupole couplings", "method": {"name": "r²SCAN+U (U = 3 eV on Cu)", "program": "dft", "known_error": "In our tests on 74 crystals, none a known magnet or with a U, 83 quadrupole couplings lay typically 10% from the measured ones, but small ones can be far off, and in four salts with nearly degenerate d orbitals Fe's Mössbauer splittings were mostly 1.6 to 3 times too large."}, "notes": ["The gradients are for atoms at rest. Vzz is the tensor's principal value of largest size. A coupling is the size of eQVzz/h, for the isotope's tabulated quadrupole moment Q (Stone, IAEA, INDC(NDS)-0833, 2021). A site's number counts its element's sites in the structure's order.", "The gradients are those of the magnetic state, whose order, uneven filling of the orbitals or slight distortion can give a site a gradient or an asymmetry that the structure's symmetry forbids. Where it makes a site's atoms differ, the largest is given. An NQR line leaves out the hyperfine field of that order, which would split it.", "Our tests had no ²H. Where water or a CH₃, NH₃ or NH₄ group turns, a measured coupling is an average, and can be far smaller.", "The remaining notes are on the crystal's structure and ground state.", "In our tests on ten oxides and oxychlorides of divalent Cu, the gap in r²SCAN with a U missed measured ones by 0.4 eV on average, and was from 1.0 too narrow to 0.4 too wide.", "r²SCAN+U can choose the wrong magnetic order, or give one to a crystal that really has none."], "caution": "Some of these results are doubtful; see the notes after them.", "structure": {"cell": {"a": 7.564, "b": 8.601, "c": 9.793, "alpha": 101.96, "beta": 91.25, "gamma": 106.33}, "sites": [["Cs", "2i", 0.2236, 0.4122, 0.828], ["Cu", "1a", 0, 0, 0], ["Cu", "1h", 0.5, 0.5, 0.5], ["H", "2i", 0.0352, 0.9038, 0.7445], ["H", "2i", 0.114, 1.0016, 0.2412], ["H", "2i", 0.1643, 0.7761, 0.0369], ["H", "2i", 0.1777, 0.3094, 0.4593], ["H", "2i", 0.2559, 0.8795, 0.9245], ["H", "2i", 0.3092, 0.1961, 0.4373], ["H", "2i", 0.3166, 0.3058, 0.1419], ["H", "2i", 0.3917, 0.16, 0.0741], ["P", "2i", 0.2214, 0.7268, 0.5541], ["P", "2i", 0.3021, 0.6498, 0.2589], ["P", "2i", 0.4906, 1.0008, 0.2824], ["O", "2i", 0.01, 0.0039, 0.7994], ["O", "2i", 0.0441, 0.7218, 0.6178], ["O", "2i", 0.139, 0.836, 0.9666], ["O", "2i", 0.1814, 0.6934, 0.388], ["O", "2i", 0.1879, 0.6372, 0.1293], ["O", "2i", 0.2949, 0.2994, 0.497], ["O", "2i", 0.3053, 0.2203, 0.0567], ["O", "2i", 0.3117, 0.0303, 0.3232], ["O", "2i", 0.3302, 0.6185, 0.5923], ["O", "2i", 0.3542, 0.9144, 0.5884], ["O", "2i", 0.3747, 0.5102, 0.2748], ["O", "2i", 0.4401, 0.9546, 0.8491], ["O", "2i", 0.48, 0.8115, 0.2825]], "relaxed_in": "r²SCAN+U (U = 3 eV on Cu)", "starting_structure": "a measured one from the Crystallography Open Database"}, "values": {"sites": {"Cs": {"Vzz_1e21_V_per_m2": -6.78, "asymmetry": 0.75, "isotope": "133Cs", "quadrupole_coupling_size_MHz": 0.562, "highest_NQR_line_MHz": 0.113}, "Cu1": {"Vzz_1e21_V_per_m2": -19.7, "asymmetry": 0.04, "Vzz_axis": "at 88° to its shortest bond (to O)", "isotope": "63Cu", "quadrupole_coupling_size_MHz": 105, "highest_NQR_line_MHz": 52.5}, "Cu2": {"Vzz_1e21_V_per_m2": -20.7, "asymmetry": 0.29, "Vzz_axis": "at 88° to its shortest bond (to O)", "isotope": "63Cu", "quadrupole_coupling_size_MHz": 110, "highest_NQR_line_MHz": 55.8}, "H1": {"Vzz_1e21_V_per_m2": 3.25, "asymmetry": 0.11, "isotope": "2H", "quadrupole_coupling_size_MHz": 0.225, "highest_NQR_line_MHz": 0.175}, "H2": {"Vzz_1e21_V_per_m2": 2.79, "asymmetry": 0.15, "isotope": "2H", "quadrupole_coupling_size_MHz": 0.193, "highest_NQR_line_MHz": 0.152}, "H3": {"Vzz_1e21_V_per_m2": 3.12, "asymmetry": 0.13, "isotope": "2H", "quadrupole_coupling_size_MHz": 0.215, "highest_NQR_line_MHz": 0.169}, "H4": {"Vzz_1e21_V_per_m2": 3.22, "asymmetry": 0.12, "isotope": "2H", "quadrupole_coupling_size_MHz": 0.222, "highest_NQR_line_MHz": 0.173}, "H5": {"Vzz_1e21_V_per_m2": 2.89, "asymmetry": 0.15, "isotope": "2H", "quadrupole_coupling_size_MHz": 0.199, "highest_NQR_line_MHz": 0.157}, "H6": {"Vzz_1e21_V_per_m2": 2.89, "asymmetry": 0.16, "isotope": "2H", "quadrupole_coupling_size_MHz": 0.2, "highest_NQR_line_MHz": 0.158}, "H7": {"Vzz_1e21_V_per_m2": 3.67, "asymmetry": 0.12, "isotope": "2H", "quadrupole_coupling_size_MHz": 0.254, "highest_NQR_line_MHz": 0.198}, "H8": {"Vzz_1e21_V_per_m2": 3.84, "asymmetry": 0.1, "isotope": "2H", "quadrupole_coupling_size_MHz": 0.265, "highest_NQR_line_MHz": 0.206}, "P1": {"Vzz_1e21_V_per_m2": -7.46, "asymmetry": 0.4}, "P2": {"Vzz_1e21_V_per_m2": -8.27, "asymmetry": 0.59}, "P3": {"Vzz_1e21_V_per_m2": -7.24, "asymmetry": 0.44}, "O1": {"Vzz_1e21_V_per_m2": -11.5, "asymmetry": 0.7, "isotope": "17O", "quadrupole_coupling_size_MHz": 7.12, "highest_NQR_line_MHz": 1.98}, "O2": {"Vzz_1e21_V_per_m2": 8.12, "asymmetry": 0.24, "isotope": "17O", "quadrupole_coupling_size_MHz": 5.03, "highest_NQR_line_MHz": 1.49}, "O3": {"Vzz_1e21_V_per_m2": -13.0, "asymmetry": 0.57, "isotope": "17O", "quadrupole_coupling_size_MHz": 8.05, "highest_NQR_line_MHz": 2.29}, "O4": {"Vzz_1e21_V_per_m2": 13.4, "asymmetry": 0.42, "isotope": "17O", "quadrupole_coupling_size_MHz": 8.28, "highest_NQR_line_MHz": 2.41}, "O5": {"Vzz_1e21_V_per_m2": 8.08, "asymmetry": 0.06, "isotope": "17O", "quadrupole_coupling_size_MHz": 5.0, "highest_NQR_line_MHz": 1.5}, "O6": {"Vzz_1e21_V_per_m2": -11.8, "asymmetry": 0.65, "isotope": "17O", "quadrupole_coupling_size_MHz": 7.29, "highest_NQR_line_MHz": 2.04}, "O7": {"Vzz_1e21_V_per_m2": -13.7, "asymmetry": 0.84, "isotope": "17O", "quadrupole_coupling_size_MHz": 8.5, "highest_NQR_line_MHz": 2.31}, "O8": {"Vzz_1e21_V_per_m2": 8.52, "asymmetry": 0.5, "isotope": "17O", "quadrupole_coupling_size_MHz": 5.28, "highest_NQR_line_MHz": 1.52}, "O9": {"Vzz_1e21_V_per_m2": 9.35, "asymmetry": 0.35, "isotope": "17O", "quadrupole_coupling_size_MHz": 5.78, "highest_NQR_line_MHz": 1.7}, "O10": {"Vzz_1e21_V_per_m2": 13.1, "asymmetry": 0.47, "isotope": "17O", "quadrupole_coupling_size_MHz": 8.08, "highest_NQR_line_MHz": 2.33}, "O11": {"Vzz_1e21_V_per_m2": 7.95, "asymmetry": 0.21, "isotope": "17O", "quadrupole_coupling_size_MHz": 4.92, "highest_NQR_line_MHz": 1.46}, "O12": {"Vzz_1e21_V_per_m2": 8.2, "asymmetry": 0.09, "isotope": "17O", "quadrupole_coupling_size_MHz": 5.08, "highest_NQR_line_MHz": 1.52}, "O13": {"Vzz_1e21_V_per_m2": 13.1, "asymmetry": 0.42, "isotope": "17O", "quadrupole_coupling_size_MHz": 8.1, "highest_NQR_line_MHz": 2.35}}}, "ground_state": {"method": "r²SCAN+U", "program": "dft", "energy_above_hull_meV_per_atom": 27, "magnetic_order": "ferromagnetic", "kind_of_order_is_decided_in_this_method": false}, "notes_on_the_results": {"notes": ["By Löwdin's projections, Cu1's d orbitals hold 9.21 electrons, and dxy + dx²−y² − (dxz + dyz)/2 − dz² is −0.73, with z along the axis of Vzz; Cu2's d orbitals hold 9.20 electrons, and dxy + dx²−y² − (dxz + dyz)/2 − dz² is −0.73, with z along the axis of Vzz. These counts move charge from anions to cations, so they compare only between sites with like neighbours, and to about 0.03 electron. A positive imbalance makes Vzz more positive, but uneven p orbitals, which aren't counted, often outweigh it.", "Where the asymmetry is near 1, Vzz's sign and axis say little.", "The remaining notes are on the crystal's structure and ground state.", "The magnetic order is undecided, since the lowest states are too close to rank with confidence.", "The gap depends on the order: in r²SCAN+U and on the same k-points, another state, with opposed spins and no net moment, has a gap that is 0.06 eV wider.", "The electrons with a U may settle in several states, and this is the lowest that a search found in this cell."]}, "run_times": {"this_property": ["r²SCAN+U single point with electric field gradients (52 atoms, 72 k-points, spin-polarised): 2.1 min on 16 vCPUs (AMD EPYC).", "r²SCAN+U single point (52 atoms, 72 k-points, spin-polarised): 2.9 min on 16 vCPUs (AMD EPYC).", "Together these used 79 vCPU-minutes."]}}